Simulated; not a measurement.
{"formula": "BaCu8P4", "space_group": "I4/m", "property": "phonon spectrum", "method": {"name": "harmonic phonons by finite displacements in r²SCAN", "program": "The DFT code for the forces and phonopy 4.13 for the interpolation, with our own scripts for the force constants and sums", "known_error": "In our tests on crystals that r²SCAN makes metals without moments, the entropy at 298 K was typically 2% from the measured one and at worst 13% too low (13 crystals), the highest optical frequency at Γ, without any longitudinal shift, typically 4% and at worst 14% (14), and the zone's boundary wasn't tested."}, "notes": ["The force constants are from frozen waves at 8 distinct wavevectors, on a superlattice that is at least 18 Å across.", "The k-mesh stands for a supercell 46 Å across, and not the 48 or more that we aim at in a metal, to keep within our limits on one calculation's memory and time.", "The electrons are smeared by 0.15 eV, which weakens any anomaly that comes from the Fermi surface.", "The sums over the modes are given whether or not the crystal survives to each temperature, and leave out anharmonicity, thermal expansion and the electrons' part.", "The k-points can move a metal's low modes far: in our tests a denser mesh raised one by half in one metal, and made a large imaginary one real in another.", "An instability that the Fermi surface causes between the calculated wavevectors could be missed, as could a weak one to a uniform strain.", "The Debye temperature is that of a Debye spectrum with the same mean frequency, and can lie far from the usual one, which rests on the sound waves.", "The dispersion's lines are in the reciprocal axes of the conventional cell, and run from Γ up to the wave that doubles the primitive cell. A point with * is interpolated, which is least sure for the lowest branches, and can make a real mode imaginary.", "Wavevectors q are in the reciprocal axes of the conventional cell. After ≡ comes the shortest equivalent one."], "values": {"has_imaginary_modes": false, "highest_frequency_cm-1": 361, "optical_frequencies_at_gamma_cm-1": [62, 67, 75, 75, 80, 84, 84, 85, 85, 92, 107, 115, 121, 121, 123, 128, 135, 135, 145, 146, 174, 188, 201, 201, 250, 267, 267, 278, 289, 289, 292, 299, 345, 345, 358, 361], "frequencies_at_zone_boundary_cm-1": {"q = (1/2, 1/2, 0)": [49, 50, 52, 54, 70, 71, 71, 76, 80, 81, 87, 93, 95, 105, 111, 119, 123, 125, 126, 133, 136, 145, 162, 167, 182, 194, 199, 251, 263, 267, 275, 282, 287, 297, 307, 337, 344, 359, 361], "q = (0, 0, 1) ≡ (1, 0, 0)": [54, 56, 59, 59, 61, 61, 63, 68, 76, 91, 91, 95, 100, 100, 120, 120, 121, 125, 134, 138, 144, 144, 146, 182, 182, 193, 201, 251, 263, 263, 263, 285, 293, 293, 315, 337, 344, 358, 358], "q = (1/2, 0, 1/2)": [61, 62, 68, 69, 73, 78, 84, 91, 95, 98, 101, 106, 107, 115, 117, 126, 130, 131, 131, 150, 153, 155, 155, 170, 188, 193, 207, 279, 284, 291, 294, 296, 297, 300, 301, 351, 351, 354, 354]}, "dispersion_cm-1": {"(ζ, 0, 0)": {"ζ = 0": [0, 0, 0, 62, 67, 75, 75, 80, 83, 83, 85, 85, 92, 107, 115, 121, 121, 123, 128, 135, 135, 145, 146, 174, 188, 201, 201, 250, 267, 267, 278, 289, 289, 292, 299, 345, 345, 358, 361], "ζ = 1/2*": [35, 36, 62, 65, 66, 67, 72, 75, 77, 81, 88, 88, 95, 106, 113, 118, 121, 126, 130, 134, 137, 151, 158, 164, 181, 196, 204, 252, 264, 265, 274, 282, 290, 294, 308, 339, 343, 359, 360], "ζ = 1": [54, 56, 59, 59, 61, 61, 63, 68, 76, 91, 91, 95, 100, 100, 120, 120, 121, 125, 134, 138, 144, 144, 146, 182, 182, 193, 201, 251, 263, 263, 263, 285, 293, 293, 315, 337, 344, 358, 358]}, "(ζ, ζ, 0)": {"ζ = 0": [0, 0, 0, 62, 67, 75, 75, 80, 83, 83, 85, 85, 92, 107, 115, 121, 121, 123, 128, 135, 135, 145, 146, 174, 188, 201, 201, 250, 267, 267, 278, 289, 289, 292, 299, 345, 345, 358, 361], "ζ = 1/4*": [27, 29, 53, 62, 67, 69, 74, 78, 80, 82, 83, 86, 94, 107, 115, 118, 120, 126, 128, 134, 136, 147, 156, 167, 183, 200, 200, 251, 264, 267, 280, 280, 287, 296, 304, 340, 344, 359, 361], "ζ = 1/2": [49, 50, 52, 54, 70, 71, 71, 76, 80, 81, 87, 93, 95, 105, 111, 119, 123, 125, 126, 133, 136, 145, 162, 167, 182, 194, 199, 251, 263, 267, 275, 282, 287, 297, 307, 337, 344, 359, 361]}, "(0, 0, ζ)": {"ζ = 0": [0, 0, 0, 62, 67, 75, 75, 80, 83, 83, 85, 85, 92, 107, 115, 121, 121, 123, 128, 135, 135, 145, 146, 174, 188, 201, 201, 250, 267, 267, 278, 289, 289, 292, 299, 345, 345, 358, 361], "ζ = 1/2*": [62, 62, 68, 72, 72, 77, 89, 91, 91, 99, 104, 104, 104, 111, 119, 127, 127, 130, 131, 152, 152, 154, 154, 173, 193, 193, 207, 276, 287, 287, 293, 299, 299, 299, 302, 350, 352, 355, 355], "ζ = 1": [54, 56, 59, 59, 61, 61, 63, 68, 76, 91, 91, 95, 100, 100, 120, 120, 121, 125, 134, 138, 144, 144, 146, 182, 182, 193, 201, 251, 263, 263, 263, 285, 293, 293, 315, 337, 344, 358, 358]}}, "density_of_states": {"bin_width_cm-1": 20, "percent_of_modes": [0, 1, 3, 14, 13, 9, 12, 7, 3, 5, 3, 0, 2, 5, 11, 3, 1, 9, 0]}, "mean_frequency_cm-1": 174, "mean_frequency_by_element_cm-1": {"Ba": 73, "Cu": 136, "P": 273}, "debye_temperature_of_the_mean_frequency_K": 333, "widest_gap_cm-1": 42, "branch_groups": [{"branches": 27, "range_cm-1": [0, 207], "kinetic_energy_percent": {"Cu": 80, "Ba": 11}}, {"branches": 8, "range_cm-1": [249, 315], "kinetic_energy_percent": {"P": 78, "Cu": 22}}, {"branches": 4, "range_cm-1": [337, 361], "kinetic_energy_percent": {"P": 84, "Cu": 16}}], "zero_point_energy_meV_per_atom": 32.3, "vibrational_free_energy_meV_per_atom": {"50 K": 32, "100 K": 27, "200 K": 7, "298 K": -23, "600 K": -160, "1000 K": -400}, "vibrational_entropy_J_per_K_mol_atoms": {"50 K": 4.2, "100 K": 12.4, "200 K": 25.5, "298 K": 34.4, "600 K": 51.2, "1000 K": 63.7}, "isochoric_heat_capacity_J_per_K_mol_atoms": {"50 K": 8.2, "100 K": 15.6, "200 K": 21.4, "298 K": 23.2, "600 K": 24.5, "1000 K": 24.8}, "isochoric_specific_heat_at_298_K_J_per_g_K": 0.392, "mean_on_site_force_constant_N_per_m": {"Ba": 47, "Cu": 87, "P": 147}, "rms_displacement_along_one_axis_at_298_K_Å": {"Ba": 0.11, "Cu": 0.108, "P": 0.083}, "rms_displacement_along_one_axis_at_0_K_Å": {"Ba": 0.042, "Cu": 0.049, "P": 0.049}, "rms_displacement_by_axis_at_298_K_Å": {"Ba": {"c": 0.096, "perpendicular to c": 0.116}, "Cu": {"c": 0.108, "perpendicular to c": 0.108}, "P": {"c": 0.084, "perpendicular to c": 0.083}}}, "structure": {"cell": {"a": 10.145, "c": 3.835}, "sites": [["Ba", "2a", 0, 0, 0], ["Cu", "8h", 0.0128, 0.3664, 0], ["Cu", "8h", 0.2286, 0.6604, 0], ["P", "8h", 0.233, 0.4235, 0]], "relaxed_in": "r²SCAN", "starting_structure": "a measured one from the Crystallography Open Database"}, "ground_state": {"method": "r²SCAN", "program": "dft", "energy_above_hull_meV_per_atom": 0, "magnetic_order": "none"}, "notes_on_the_results": {"notes": ["The zone's boundary is listed only where a wave doubles the cell. The softest mode there has 57% of its kinetic energy on Ba and 38% on Cu, and moves the atoms mostly along c. Ba moves furthest."]}, "run_times": {"this_property": ["r²SCAN single point (13 atoms, 384 k-points): 41 s on 4 vCPUs (Intel Xeon).", "r²SCAN single point, 101 runs: from 16 s (13 atoms, 384 k-points) to 17 min (78 atoms, 64 k-points) on 16 vCPUs, summing to 8.0 h.", "phonopy, phonon spectrum and thermal properties from given force constants (13 atoms): 2 s on 4 vCPUs (AMD EPYC).", "phonopy, phonon density of states from given force constants (13 atoms): 2 s on 4 vCPUs (AMD EPYC).", "phonopy, phonon dispersion from given force constants (13 atoms): 2 s on 4 vCPUs (AMD EPYC).", "Together these used 128 vCPU-hours."]}}